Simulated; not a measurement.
{"formula": "Tm2CuB4O10", "space_group": "P2_1/c", "property": "electric field gradients and quadrupole couplings", "method": {"name": "r²SCAN+U (U = 3 eV on Cu)", "program": "our DFT code", "known_error": "In our tests on 74 crystals, none a known magnet or with a U, 83 quadrupole couplings lay typically 10% from the measured ones, but small ones can be far off, and in four salts with nearly degenerate d orbitals Fe's Mössbauer splittings were mostly 1.6 to 3 times too large."}, "notes": ["The gradients are for atoms at rest. Vzz is the tensor's principal value of largest size. A coupling is the size of eQVzz/h, for the isotope's tabulated quadrupole moment Q (Stone, IAEA, INDC(NDS)-0833, 2021). A site's number counts its element's sites in the structure's order.", "The gradients are those of the magnetic state, whose order, uneven filling of the orbitals or slight distortion can give a site a gradient or an asymmetry that the structure's symmetry forbids. Where it makes a site's atoms differ, the largest is given. An NQR line leaves out the hyperfine field of that order, which would split it.", "Any hyperfine field from the 4f moments of Tm is left out.", "The remaining notes are on the crystal's structure and ground state.", "Tm is calculated as trivalent, with its 4f electrons held in the core, so their moment and levels are left out. Its PAW file is pslibrary's, regenerated with an added f projector that was set by agreement with VASP.", "Tm's empty 4f level may really lie below the conduction band, and narrow the gap.", "In our tests on ten oxides and oxychlorides of divalent Cu, the gap in r²SCAN with a U missed measured ones by 0.4 eV on average, and was from 1.0 too narrow to 0.4 too wide.", "r²SCAN+U can choose the wrong magnetic order, or give one to a crystal that really has none."], "caution": "Some of these results are doubtful; see the notes after them.", "values": {"sites": {"Tm": {"Vzz_1e21_V_per_m2": null}, "Cu": {"Vzz_1e21_V_per_m2": -17.6, "asymmetry": 0.48, "Vzz_axis": "at 89° to its shortest bond (to O)", "isotope": "63Cu", "quadrupole_coupling_size_MHz": 93.4, "highest_NQR_line_MHz": 48.5}, "B1": {"Vzz_1e21_V_per_m2": -0.83, "asymmetry": 0.71, "isotope": "11B", "quadrupole_coupling_size_MHz": 0.819, "highest_NQR_line_MHz": 0.443}, "B2": {"Vzz_1e21_V_per_m2": -0.36, "asymmetry": 0.99, "isotope": "11B", "quadrupole_coupling_size_MHz": 0.353, "highest_NQR_line_MHz": 0.204}, "O1": {"Vzz_1e21_V_per_m2": 6.79, "asymmetry": 0.4, "isotope": "17O", "quadrupole_coupling_size_MHz": 4.2, "highest_NQR_line_MHz": 1.22}, "O2": {"Vzz_1e21_V_per_m2": 7.3, "asymmetry": 0.31, "isotope": "17O", "quadrupole_coupling_size_MHz": 4.52, "highest_NQR_line_MHz": 1.33}, "O3": {"Vzz_1e21_V_per_m2": 6.41, "asymmetry": 0.91, "isotope": "17O", "quadrupole_coupling_size_MHz": 3.97, "highest_NQR_line_MHz": 1.07}, "O4": {"Vzz_1e21_V_per_m2": 8.01, "asymmetry": 0.71, "isotope": "17O", "quadrupole_coupling_size_MHz": 4.96, "highest_NQR_line_MHz": 1.38}, "O5": {"Vzz_1e21_V_per_m2": 8.16, "asymmetry": 0.81, "isotope": "17O", "quadrupole_coupling_size_MHz": 5.05, "highest_NQR_line_MHz": 1.38}}}, "structure": {"cell": {"a": 4.52, "b": 7.174, "c": 9.261, "beta": 90.25}, "sites": [["Tm", "4e", 0.0021, 0.1027, 0.665], ["Cu", "2a", 0, 0, 0], ["B", "4e", 0.4639, 0.731, 0.0803], ["B", "4e", 0.469, 0.0973, 0.163], ["O", "4e", 0.2144, 0.5903, 0.3338], ["O", "4e", 0.2321, 0.6088, 0.0404], ["O", "4e", 0.3218, 0.59, 0.6393], ["O", "4e", 0.336, 0.1644, 0.3012], ["O", "4e", 0.3519, 0.2205, 0.0473]], "relaxed_in": "r²SCAN+U (U = 3 eV on Cu)", "starting_structure": "a measured one from the Crystallography Open Database"}, "ground_state": {"method": "r²SCAN+U", "program": "our DFT code", "energy_above_hull_meV_per_atom": 0, "magnetic_order_without_4f_moments": "ferromagnetic", "kind_of_order_is_decided_in_this_method": false}, "notes_on_the_results": {"notes": ["In 10²¹ V/m², Vzz comes out as +18.2 (asymmetry 0.41) at Tm. That isn't given as a value, since the 4f electrons are frozen as a round shell, which leaves out their own gradient.", "By Löwdin's projections, Cu's d orbitals hold 9.28 electrons, and dxy + dx²−y² − (dxz + dyz)/2 − dz² is −0.63, with z along the axis of Vzz. These counts move charge from anions to cations, so they compare only between sites with like neighbours, and to about 0.03 electron. A positive imbalance makes Vzz more positive, but uneven p orbitals, which aren't counted, often outweigh it.", "Where the asymmetry is near 1, Vzz's sign and axis say little.", "The remaining notes are on the crystal's structure and ground state.", "The magnetic order is undecided, since the lowest states are too close to rank with confidence.", "The electrons with a U may settle in several states, and this is the lowest that a search found in this cell."]}, "run_times": {"this_property": ["Our DFT code, r²SCAN+U single point with electric field gradients (34 atoms, 120 k-points, spin-polarised): 48 s on 16 vCPUs (AMD EPYC).", "Our DFT code, r²SCAN+U single point (34 atoms, 120 k-points, spin-polarised): 55 s on 16 vCPUs (AMD EPYC).", "Together these used 27 vCPU-minutes."]}}